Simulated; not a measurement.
{"formula": "Zn2As2O7", "space_group": "C2/c", "property": "band gap", "method": {"name": "HSE06, without phonons or spin–orbit coupling, but for the values that name the coupling", "program": "dft", "known_error": "In our tests on crystals other than halides to which it gave 4 to 6 eV, HSE06 missed 14 measured band gaps by 0.4 eV on average, nearly always too narrow, and 28 edges of absorption by as much, either way."}, "notes": ["Coordinates of k are in the reciprocal axes of the conventional cell."], "values": {"band_gap_eV": 4.2, "gap_type": "indirect", "valence_top_at": "zone-boundary point k = (1, 0, 0)", "conduction_bottom_at": "Γ", "least_direct_gap_eV": 4.32, "least_direct_gap_at": "Γ", "band_gap_with_spin_orbit_eV": 4.19}, "structure": {"cell": {"a": 20.171, "b": 8.422, "c": 9.659, "beta": 100.04}, "sites": [["Zn", "8f", 0.0158, 0.1853, 0.0377], ["Zn", "8f", 0.164, 0.3152, 0.1651], ["Zn", "8f", 0.1845, 0.3136, 0.7078], ["As", "8f", 0.0684, 0.4832, 0.8679], ["As", "8f", 0.0984, 0.0017, 0.3135], ["As", "8f", 0.2408, 0.0186, 0.539], ["O", "4e", 0, 0.5942, 0.25], ["O", "8f", 0.0315, 0.0123, 0.8956], ["O", "8f", 0.0517, 0.3473, 0.4411], ["O", "8f", 0.0861, 0.3337, 0.984], ["O", "8f", 0.0925, 0.1597, 0.2056], ["O", "8f", 0.1159, 0.1611, 0.7331], ["O", "8f", 0.1306, 0.4986, 0.7728], ["O", "8f", 0.1603, 0.0617, 0.4535], ["O", "8f", 0.2071, 0.4916, 0.5785], ["O", "8f", 0.2372, 0.1544, 0.1243], ["O", "8f", 0.2443, 0.3263, 0.3517]], "relaxed_in": "r²SCAN", "starting_structure": "a measured one from the Crystallography Open Database"}, "ground_state": {"method": "r²SCAN", "program": "dft", "energy_above_hull_meV_per_atom": 0, "band_gap_eV": 2.82, "magnetic_order": "none"}, "notes_on_the_results": {"notes": ["The gap with spin–orbit coupling is HSE06's, less the 0.01 eV that the coupling takes from the gap in r²SCAN on this structure."]}, "run_times": {"this_property": ["HSE06 single point with band energies (66 atoms, 9 k-points, bands at 5 k-points): 37 s on 32 vCPUs (AMD EPYC).", "r²SCAN+SOC single point with band energies (66 atoms, 15 k-points, with a search for the band edges over many further k-points): 1.7 min on 16 vCPUs (AMD EPYC).", "Together these used 46 vCPU-minutes.", "Of these, the runs added for a study of the band edges with spin–orbit coupling (methods run: r²SCAN+SOC) used 27 vCPU-minutes.", "A calculation may also rest on runs that weren't added for it."]}}